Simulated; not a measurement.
{"formula": "NbMn4Ir", "space_group": "F-43m", "property": "electric field gradients and quadrupole couplings", "method": {"name": "r²SCAN", "program": "dft", "known_error": "In our tests on 74 crystals, none a known magnet or with a U, 83 quadrupole couplings lay typically 10% from the measured ones, but small ones can be far off, and in four salts with nearly degenerate d orbitals Fe's Mössbauer splittings were mostly 1.6 to 3 times too large."}, "notes": ["The gradients are for atoms at rest. Vzz is the tensor's principal value of largest size. A coupling is the size of eQVzz/h, for the isotope's tabulated quadrupole moment Q (Stone, IAEA, INDC(NDS)-0833, 2021).", "Spin–orbit coupling is left out, which can move the gradients at and beside Ir. In our tests it moved some heavy elements' by next to nothing, and Bi's in Bi₂Se₃ by over half.", "The gradients are those of the magnetic state, whose order, uneven filling of the orbitals or slight distortion can give a site a gradient or an asymmetry that the structure's symmetry forbids. Where it makes a site's atoms differ, the largest is given. An NQR line leaves out the hyperfine field of that order, which would split it.", "The remaining notes are on the crystal's structure and ground state.", "r²SCAN can give a metal moments that are too large, or that the real one lacks, and can choose the wrong order."], "caution": "Some of these results are doubtful; see the notes after them.", "values": {"sites": {"Nb": {"Vzz_1e21_V_per_m2": -1.17, "asymmetry": 0.0, "isotope": "93Nb", "quadrupole_coupling_size_MHz": 9.06, "highest_NQR_line_MHz": 1.51}, "Mn": {"Vzz_1e21_V_per_m2": 1.38, "asymmetry": 0.34, "Vzz_axis": "along ⟨110⟩", "isotope": "55Mn", "quadrupole_coupling_size_MHz": 11.0, "highest_NQR_line_MHz": 3.23}, "Ir": {"Vzz_1e21_V_per_m2": null}}}, "structure": {"cell": {"a": 6.915}, "sites": [["Nb", "4a", 0, 0, 0], ["Mn", "16e", 0.6234, 0.6234, 0.6234], ["Ir", "4c", 0.25, 0.25, 0.25]], "relaxed_in": "r²SCAN", "starting_structure": "a calculated one from the Alexandria database"}, "ground_state": {"method": "r²SCAN", "program": "dft", "energy_above_hull_meV_per_atom": 181, "magnetic_order": "antiferromagnetic"}, "notes_on_the_results": {"notes": ["In 10²¹ V/m², Vzz comes out as −2.83 (asymmetry 0.00) at Ir. That isn't given as a value, since this run lacks the harder PAW data that we use for that element.", "By Löwdin's projections, Mn's d orbitals hold 5.77 electrons, and dxy + dx²−y² − (dxz + dyz)/2 − dz² is +0.07, with z along the axis of Vzz. These counts move charge from anions to cations, so they compare only between sites with like neighbours, and to about 0.03 electron. A positive imbalance makes Vzz more positive, but uneven p orbitals, which aren't counted, often outweigh it.", "At Nb, a coarser mesh of k-points may change the gradient by up to a quarter, or by 0.04 × 10²¹ V/m² where it is small.", "The remaining notes are on the crystal's structure and ground state.", "In its magnetic order, a distortion strains the crystal by up to 1.4% and shifts atoms by up to 0.05 Å, which is averaged out in the structure that is given."]}, "run_times": {"this_property": ["r²SCAN single point with electric field gradients, 2 runs (12 atoms, spin-polarised): 30 s (490 k-points) and 50 s (1,134 k-points) on 16 vCPUs (AMD EPYC).", "r²SCAN single point (12 atoms, 512 k-points, spin-polarised): 40 s on 16 vCPUs (AMD EPYC).", "Together these used 32 vCPU-minutes."]}}